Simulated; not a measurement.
{"formula": "Cu2ZnGeTe4", "space_group": "I-4", "property": "plasma frequency and Fermi velocity", "method": {"name": "r²SCAN+rVV10", "program": "The DFT code and BoltzTraP2 26.3.1", "known_error": "In our tests on 28 metals, its plasma frequencies missed the measured ones by 13% in the median and were mostly too high, most of all in the magnets Fe and FeSn, at 1.7 and 2.6 times the measured."}, "notes": ["The remaining notes are on the crystal's structure and ground state.", "r²SCAN+rVV10 puts Cu's and Ag's filled d levels too high, so such a compound's gap is typically 0.6 to 1.1 eV too narrow, and can close."], "caution": "Some of these results are doubtful; see the notes after them.", "structure": {"cell": {"a": 5.992, "c": 11.922}, "sites": [["Cu", "2a", 0, 0, 0], ["Cu", "2c", 0, 0.5, 0.25], ["Zn", "2b", 0, 0, 0.5], ["Ge", "2d", 0, 0.5, 0.75], ["Te", "8g", 0.239, 0.2491, 0.1236]], "relaxed_in": "r²SCAN+rVV10", "starting_structure": "a calculated one from the Materials Project"}, "values": {"plasma_frequency_eV": null, "rms_fermi_velocity_1e5_m_per_s": null, "resistivity_times_mean_free_path_1e-16_ohm_m2": null}, "ground_state": {"method": "r²SCAN+rVV10", "program": "dft", "energy_above_hull_meV_per_atom": 11, "magnetic_order": "none"}, "notes_on_the_results": {"notes": ["BoltzTraP2 interpolated the bands from 1061 irreducible k-points. The sums over the Fermi surface are at 300 K, without spin–orbit coupling. The plasma frequency is Drude's, unscreened. All electrons are taken to have one mean free path λ, which isn't calculated. Correlations that make electrons heavier are left out. The figures below failed a check, so they are only a guide, and aren't given as values.", "The plasma frequency is 0.19 eV in the ab plane and 0.19 along c, with a root mean square of 0.19. The root-mean-square velocity is 2.25 × 10⁵ m/s.", "The resistivity times λ is 3300 × 10⁻¹⁶ Ω m² in the ab plane and 3400 along c, with a harmonic mean of 3400. A product of over 999 isn't given as a value, since it is only rough, and the k-mesh's noise can make it far too low.", "With under 0.02 states per eV and atom at the Fermi level the sums are unsure, since the k-meshes may miss or misjudge such small pockets of carriers. The valence and conduction bands overlap by next to nothing, if at all, so the number of carriers depends strongly on the temperature.", "A plasma frequency under 0.2 eV may be mostly the k-mesh's noise."]}, "run_times": {"this_property": ["r²SCAN+rVV10 single point with band energies, 7 runs (8 atoms, 200 k-points): from 22 s (bands at 67 k-points) to 1.8 min (bands at 1,061 k-points) on 16 vCPUs, summing to 5.6 min.", "BoltzTraP2, band interpolation and Boltzmann transport, 4 runs (8 atoms, 4 bands): from 3 s (67 irreducible k-points) to 8 s (1,061 irreducible k-points) on 4 vCPUs (AMD EPYC), summing to 17 s.", "Together these used 91 vCPU-minutes."]}}